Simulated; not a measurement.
{"formula": "KDy(C2O4)(SO4)·H2O", "space_group": "P2_1/c", "property": "surface energy and band edges", "of": {"face": "(1 0 -2)", "termination": "KOH, with 2 O at 0.81 Å beneath it as cut"}, "method": {"name": "r²SCAN+rVV10 on a slab", "program": "our DFT code"}, "notes": ["The cut breaks 12.5 K–O (2.72 to 3.46 Å) and 3.1 Dy–O (2.31 Å) bonds per nm², besides 3.1 H···O (1.72 Å) hydrogen bonds, for the two new faces together.", "The slab is bare and stoichiometric. A learned potential (PET-OMat) chose its cut and starting positions, from which r²SCAN+rVV10 relaxed it.", "The remaining notes are on the crystal's structure and ground state.", "Dy is calculated as trivalent, with its 4f electrons held in the core, so their moment and levels are left out. Its PAW file is pslibrary's, regenerated with an added f projector that was set by agreement with VASP.", "The gap in r²SCAN+rVV10 is usually too narrow, but the 4f levels that are left out, above all Pr's and Tb's, can really lie inside a wide gap, and make the real one narrower still."], "caution": "Some of these results are doubtful; see the notes after them.", "values": {"surface_energy_J_per_m2": null, "ionisation_energy_eV": null, "electron_affinity_eV": null}, "structure": {"cell": {"a": 6.498, "b": 8.448, "c": 14.425, "beta": 112.99}, "sites": [["K", "4e", 0.0374, 0.1515, 0.3026], ["Dy", "4e", 0.3304, 0.244, 0.5858], ["H", "4e", 0.0344, 0.0368, 0.9213], ["H", "4e", 0.2695, 0.0334, 0.9172], ["C", "4e", 0.3659, 0.5332, 0.733], ["C", "4e", 0.4113, 0.0376, 0.7791], ["S", "4e", 0.2636, 0.6656, 0.0274], ["O", "4e", 0.0531, 0.7427, 0.961], ["O", "4e", 0.1766, 0.0931, 0.945], ["O", "4e", 0.2168, 0.052, 0.1707], ["O", "4e", 0.2466, 0.0068, 0.5034], ["O", "4e", 0.2625, 0.1278, 0.723], ["O", "4e", 0.3024, 0.6891, 0.1336], ["O", "4e", 0.3482, 0.6088, 0.804], ["O", "4e", 0.3942, 0.554, 0.3449], ["O", "4e", 0.4502, 0.7365, 1.0073]], "relaxed_in": "r²SCAN+rVV10", "starting_structure": "a calculated one from the Materials Project", "slab": {"atoms": 128, "thickness_A": 11.4, "surface_cell": {"a": 8.45, "b": 15.18, "gamma": 90.0}}}, "ground_state": {"method": "r²SCAN+rVV10", "program": "our DFT code", "energy_above_hull_meV_per_atom": 14, "magnetic_order_without_4f_moments": "none"}, "notes_on_the_results": {"notes": ["More than 3.5 Å below the face, neighbouring atoms move 0.6 Å against each other as the slab relaxes, so it may no longer be a piece of this crystal. So its figures are unreliable, and none is given as a value."], "on_the_method": {"known_error": "None applies, since it gives no value."}}, "run_times": {"this_property": ["The learned potential PET-OMat, first guess at the structure, which DFT may not use (64 atoms): 12 s on 4 vCPUs (Intel Xeon).", "The learned potential PET-OMat, screening and relaxations of candidate slabs, 4 runs: from 6.5 min (at most 128 atoms, 1 face) to 27 min (at most 200 atoms, 6 faces) on 16 vCPUs, summing to 59 min.", "Our DFT code, r²SCAN+rVV10 relaxation in a fixed cell, 5 runs (cell with vacuum): from 30 s (64 atoms, 6 k-points, 8 steps) to 10 min (192 atoms, 6 k-points, 9 steps) on 16 vCPUs, summing to 20 min.", "Our DFT code, r²SCAN+rVV10 single point, 9 runs: from 10 s (64 atoms, 30 k-points) to 3.4 min (192 atoms, 8 k-points, cell with vacuum) on 16 vCPUs (Intel Xeon), summing to 10 min.", "Our DFT code, r²SCAN+rVV10 single point with band energies, 4 runs: from 15 s (64 atoms, 18 k-points, bands at 1 k-point) to 7.2 min (192 atoms, 8 k-points, bands at 17 k-points, cell with vacuum) on 16 vCPUs (Intel Xeon), summing to 11 min.", "Our DFT code, HSE06 single point (64 atoms, 12 k-points): 92 s on 32 vCPUs (AMD EPYC).", "Our DFT code, HSE06 single point (64 atoms, 4 k-points, cell with vacuum): 18 min on 16 vCPUs (AMD EPYC).", "Together these used 32 vCPU-hours.", "These runs were for 3 cuts of its faces together."]}}